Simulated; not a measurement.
{"formula": "Ti4GaGe7", "space_group": "I-4m2", "property": "Bader charges", "method": {"name": "r²SCAN, with Bader's analysis of the density", "program": "our DFT code", "known_error": "In our tests on over 100 crystals, our DFT code's and VASP's mean charges of an element differed by 0.01 e in the median, and by about 0.3 e at most, in perchlorates, where our DFT code's match a calculation with all the electrons."}, "notes": ["Sites are numbered by element in the order of the structure's list, and are given only where an element's atoms differ by 0.05 e or more.", "A Bader charge is not an oxidation state: in a salt it's usually smaller, and in an alloy it also counts how the atoms share the space.", "Our own script averages the atoms' charges, and gives any maximum of the density on a bond between two like atoms of a non-metal or metalloid to those atoms.", "Electrons between the atoms, as in an electride, count as an atom's unless the density has a maximum there."], "structure": {"cell": {"a": 3.663, "c": 28.518}, "sites": [["Ti", "4e", 0, 0, 0.1777], ["Ti", "4f", 0, 0.5, 0.0741], ["Ga", "2a", 0, 0, 0], ["Ge", "2b", 0, 0, 0.5], ["Ge", "2c", 0, 0.5, 0.25], ["Ge", "2d", 0, 0.5, 0.75], ["Ge", "4e", 0, 0, 0.3455], ["Ge", "4f", 0, 0.5, 0.5915]], "relaxed_in": "r²SCAN", "starting_structure": "a calculated one, made by putting other elements into a structure from the Materials Project or the Crystallography Open Database and relaxing it with the learned potential PET-OMat"}, "values": {"mean_charges_e": {"Ti": 1.29, "Ga": -0.13, "Ge": -0.72}, "charges_of_unlike_sites_e": {"Ge1": -0.7, "Ge2": -0.48, "Ge3": -0.52, "Ge4": -0.85, "Ge5": -0.81}, "mean_basin_volumes_Å3": {"Ti": 10.7, "Ga": 15.6, "Ge": 19.0}}, "ground_state": {"method": "r²SCAN", "program": "our DFT code", "energy_above_hull_meV_per_atom": 13, "magnetic_order": "none"}, "run_times": {"this_property": ["Our DFT code, r²SCAN single point with Bader charges (12 atoms, 484 k-points): 70 s on 4 vCPUs (AMD EPYC)."]}}